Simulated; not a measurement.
{"formula": "EuNiF5", "space_group": "C2/c", "property": "magnetic ground state among collinear orders", "method": {"name": "r²SCAN+U (U = 2.4 eV on Ni)", "program": "dft", "known_error": "On oxides and halides with a U in our tests, it told rightly whether a magnet has a net moment or is an antiferromagnet in 158 of 184, missed measured ordered moments by 0.3 μB on average, and gave an order to 10 of 11 that really have none. Its competing phases and elements may have used any of our builds. Put on one zero, their energies agreed within 0.13 meV per atom in nine of ten, but about one magnetic run in fifty ended in another state."}, "notes": ["The moments are spins alone, and a site's is that within a sphere whose radius is about 0.4 of its atom's shortest bond.", "r²SCAN puts Eu's filled 4f levels too high, which narrows the gap of a compound of divalent Eu or closes it, and its volume can be 5% too small. It also binds trivalent Eu too weakly, by about 0.6 eV for each Eu atom beyond its usual error, in our test against measurement.", "Beside the open 4f shell of trivalent Ce, Eu or Yb, the gap in r²SCAN+U usually opens at the 4f levels, and was 4 to 8 times too narrow in our tests on five oxides."], "caution": "Some of these results are doubtful; see the notes after them.", "values": {"magnetic_order": "antiferromagnetic", "kind_of_order_is_decided_in_this_method": true, "net_moment_μB_per_formula_unit": 0.0, "site_moments_μB": {"Eu": [5.89, -5.89], "Ni": [1.72, -1.72]}, "list_of_orders": [{"order": "the ground state's order (spins opposed in all of the Ni–Ni pairs at 3.84 Å, half at 5.59 Å and all of the Eu–Eu pairs at 3.91 Å)", "energy_meV_per_magnetic_atom": -8.1}, {"order": "parallel spins", "energy_meV_per_magnetic_atom": 0}, {"order": "spins opposed in none of the Ni–Ni pairs at 3.84 Å, all at 5.59 Å and none of the Eu–Eu pairs at 3.91 Å", "energy_meV_per_magnetic_atom": 0.9}, {"order": "Eu opposed to Ni", "energy_meV_per_magnetic_atom": 32}]}, "structure": {"cell": {"a": 9.057, "b": 6.558, "c": 7.679, "beta": 114.91}, "sites": [["Eu", "4e", 0, 0.445, 0.25], ["Ni", "4a", 0, 0, 0], ["F", "4e", 0, 0.0884, 0.25], ["F", "8f", 0.0158, 0.3049, 0.9703], ["F", "8f", 0.2366, 0.0325, 0.6228]], "relaxed_in": "r²SCAN+U (U = 2.4 eV on Ni)", "starting_structure": "a guess, made by putting other elements into another crystal's structure, and relaxing or resizing it with learned potentials"}, "ground_state": {"method": "r²SCAN+U", "program": "dft", "energy_above_hull_meV_per_atom": 68}, "notes_on_the_results": {"notes": ["By their coarse meshes of k-points, the list's energies can be several meV off.", "Its Eu has a moment of about 6 μB, which marks it as trivalent, or nearly so. The real trivalent ion has no moment in its ground state, since its orbital moment, which is left out here, cancels its spin. r²SCAN+U also puts its one empty majority-spin 4f level at or just above the Fermi level, which closes any real gap or makes it far too narrow.", "Ni spins are opposed in all of the Ni–Ni pairs at 3.84 Å. Eu spins are opposed in all of the Eu–Eu pairs at 3.91 Å and in half at 5.21 Å. The spins form alternating (1 1 −2) layers, 3.3 Å apart. The pairs of Ni spins that F bridges at over 140° are Ni–F–Ni at 3.84 Å (146°), all opposed.", "This is the lowest state found from 11 collinear starts. The list's distances and energies, per Eu or Ni atom, are from rougher runs with fewer k-points, on the structure relaxed from parallel spins. With the two compared states relaxed and with the full k-points, this state lies 9.4 meV per Eu or Ni atom below parallel spins. The list leaves out further states, from +5.5 up.", "In its magnetic order, a distortion strains the crystal by up to 0.6% and shifts atoms by up to 0.08 Å, which is averaged out in the structure that is given."]}}